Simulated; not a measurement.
{"material": "amorphous Al₅₀Si₃₈Zr₁₂ oxide", "nominal_atomic_percent": {"Al": 18.18, "O": 63.64, "Si": 13.82, "Zr": 4.36}, "how_its_cells_were_made": "The learned potential PET-MAD-S 1.6 cooled 6 melts of about 99 atoms (starting temperature 3700 to 4300 K) at 82 to 94 K/ps, with its pressure corrected to DFT's, to 45% of their starting temperature, and then to 300 K in a few ps. VASP, in r²SCAN+rVV10 without spin, then relaxed each glass's atoms and volume at 0 K. Springs kept the hot anions from pairing. So fast a quench leaves more disorder than a real glass has, and the composition may really crystallise or unmix.", "cell": "Number 6 of 6. One cell's values scatter about the glass's.", "atoms_in_the_cell": {"Al": 18, "O": 63, "Si": 14, "Zr": 4}, "structure": {"method": "A learned potential's quench, last relaxed in r²SCAN+rVV10 by our DFT code.", "cubic_cell_side_angstrom": 10.684, "positions_angstrom": {"Al": [[2.18, 1.61, 0.56], [7.22, 1.69, 6.0], [6.08, 7.13, 8.21], [0.24, 5.76, 5.2], [1.51, 6.85, 8.87], [10.45, 0.15, 10.24], [4.05, 5.34, 7.85], [4.01, 6.77, 10.63], [3.49, 9.45, 1.96], [7.85, 6.91, 6.07], [0.79, 7.97, 3.22], [3.77, 1.15, 3.25], [9.34, 2.78, 9.05], [7.4, 10.44, 1.27], [2.29, 2.67, 5.3], [2.87, 5.82, 4.43], [1.35, 5.98, 1.18], [9.53, 1.26, 1.87]], "O": [[2.61, 3.18, 1.24], [4.83, 7.69, 4.23], [7.6, 1.38, 1.98], [2.12, 2.94, 7.15], [6.56, 1.05, 4.47], [4.34, 8.45, 0.64], [10.05, 8.84, 3.57], [10.12, 0.29, 6.23], [7.69, 0.42, 7.1], [8.76, 7.72, 10.56], [2.3, 5.4, 2.57], [3.85, 9.96, 9.33], [8.71, 5.29, 0.98], [2.99, 0.49, 1.69], [8.27, 7.26, 2.52], [9.69, 0.68, 3.53], [1.18, 10.0, 9.72], [0.02, 7.03, 1.69], [0.68, 2.19, 4.73], [1.9, 4.43, 4.91], [0.45, 1.25, 0.83], [7.36, 9.54, 2.8], [2.19, 8.46, 2.39], [5.96, 10.46, 0.33], [3.98, 3.84, 8.74], [4.5, 5.27, 3.85], [6.85, 5.91, 4.66], [5.97, 5.25, 7.99], [5.13, 2.19, 2.58], [7.97, 7.21, 7.96], [7.83, 3.21, 8.41], [4.66, 5.48, 0.87], [9.72, 1.03, 8.79], [8.07, 5.02, 6.59], [2.06, 5.41, 7.99], [2.56, 1.72, 9.56], [4.9, 10.01, 6.23], [4.52, 10.16, 3.27], [8.81, 2.41, 5.39], [4.32, 1.54, 7.54], [0.45, 4.5, 0.97], [2.89, 2.72, 3.56], [9.08, 10.54, 0.69], [4.38, 6.74, 8.92], [9.38, 9.32, 8.39], [6.15, 8.52, 9.29], [2.22, 6.6, 10.51], [7.76, 8.52, 4.98], [0.18, 3.58, 8.86], [7.18, 3.53, 3.4], [0.02, 4.67, 6.53], [6.32, 3.14, 6.32], [9.04, 2.83, 0.06], [1.43, 6.95, 4.57], [4.0, 5.85, 6.07], [9.37, 6.56, 5.24], [10.48, 6.9, 8.87], [9.79, 2.99, 2.36], [10.3, 4.83, 3.79], [2.39, 10.56, 7.28], [3.31, 1.13, 5.18], [2.22, 8.2, 8.15], [6.03, 7.32, 6.41]], "Si": [[3.75, 0.37, 6.57], [1.02, 4.18, 7.64], [9.15, 7.77, 8.94], [3.3, 2.47, 8.39], [9.18, 0.04, 7.55], [5.14, 9.4, 10.14], [9.1, 6.85, 1.22], [8.49, 8.55, 3.51], [6.67, 2.04, 3.14], [6.99, 4.13, 7.42], [9.6, 3.95, 1.03], [10.0, 1.32, 4.95], [5.32, 6.35, 5.07], [2.37, 9.69, 8.67]], "Zr": [[4.17, 4.14, 2.16], [1.09, 3.62, 2.96], [8.42, 4.52, 4.64], [5.83, 9.35, 4.63]]}}, "density": {"method": "The volume that VASP's r²SCAN+rVV10 gave after the learned potential's quench.", "known_error": "It was 4% from the measured density (root mean square) in 45 oxide glasses and dense films.", "g_per_cm3": 3.07}, "thermal_conductivity": {"method": "Calculated by the harmonic theory of Allen and Feldman, in r²SCAN+rVV10 without spin, by our plane-wave PAW DFT code. That relaxed the cell's atoms again at its volume, to 0.003 eV/Å, and found its force constants by perturbation theory, at 500 eV and Γ. They were interpolated to 4×4×4 wavevectors, with the long-ranged forces of the Born charges. A mode's diffusivity sums its couplings to the others by the heat flux, and we gave that sum's delta function a Gaussian's standard deviation of 1.5 meV, which is four spacings of the lower half of the modes. The modes have Bose–Einstein statistics, and the structure is frozen at every temperature. Anharmonicity, the long free paths of sound waves, any electrons' heat and a film's interfaces are left out.", "known_error": "It usually reads low, and it failed its check on films. For about 55 bulk oxide glasses at room temperature, it gave a median 0.8 of the measured value, and 0.65 to 1.1 for eight in ten. About a quarter of those were measured as diffusivities, which we multiplied by our own heat capacities. For 19 oxide and nitride films the median was 0.8 too, but that range was 0.5 to 1.6, and it predicted the changes between one laboratory's films no better than assuming none. In–Zn and In–Ga–Zn oxides read 0.45 to 0.75, and no oxide of Hf or Zr could be checked. Other temperatures are nearly unchecked, and the cold values can be much lower still, as Si₃N₄'s was at 100 K.", "at_300_k_w_per_m_k": 1.01, "along_x_y_and_z_at_300_k_w_per_m_k": [1.07, 0.992, 0.964], "by_temperature_w_per_m_k": {"100 K": 0.434, "150 K": 0.646, "200 K": 0.804, "250 K": 0.921, "300 K": 1.01, "400 K": 1.12, "500 K": 1.19, "600 K": 1.23}}, "dielectric_response": {"method": "Perturbation theory in r²SCAN+rVV10 by our DFT code, on a shifted 2×2×2 mesh, with the ions' part from the harmonic modes at Γ. One soft mode can dominate that part in a cell.", "known_error": "These weren't themselves checked against measurements. In 356 oxide cells both constants were a median 2% above those of a method in VASP, whose static constant erred by about 25% against measured oxides. That one was 1.6 to 1.8 times too high for five of nine films with much La or Zr, and only 0.4 to 0.6 of the four highest measured constants, those of Nb₂O₅, SrTa₂O₆, LaLuO₃ and a bismuth borate.", "electronic_dielectric_constant": 2.73, "static_dielectric_constant": 6.96, "mean_born_charges_e": {"Al": 2.78, "O": -1.8, "Si": 3.26, "Zr": 4.4}}, "run_times": ["r²SCAN+rVV10 relaxation, perturbation theory with a field and Allen–Feldman sums in our DFT code (99 atoms): 375 s on 16 vCPUs (AMD EPYC)."]}